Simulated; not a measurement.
{"formula": "Y2FeIr4P3", "space_group": "P-4m2", "property": "magnetocrystalline anisotropy and orbital moments", "method": {"name": "r²SCAN with spin–orbit coupling, in the projected form, by second variation, summed by tetrahedra", "program": "dft", "known_error": "On 20 ferromagnetic metals in our tests, given their measured structures and orders, it had the measured easy direction for 16 and the anisotropy constant within a factor of two for 10, but another order can reverse its sign. r²SCAN has no unique form for spins that can tilt. On 60 random magnets with small cells, in the DFT code but with smearing, older PAW data and coarser k-meshes, the spin–orbit part in its multicollinear form, which we trust less, differed from the projected form's by a median of 21%, and had the other sign for 6. In the projected form, second variation came within 10% of self-consistent runs for 56 of the 58 of those that had both."}, "notes": ["With so heavy an element, second variation can be a third off a self-consistent result.", "The anisotropy is for 0 K, and includes the dipolar energy. We haven't tested the orbital moments against measurements.", "An element's sites are numbered as they come in the structure.", "The remaining notes are on the crystal's structure and ground state.", "r²SCAN puts the magnetic metals Cr, Fe and Co too low in energy beside many of their compounds, so one that has been made can seem unstable, most of all where that element is among its competing phases.", "r²SCAN can give a metal moments that are too large, or that the real one lacks, and can choose the wrong order."], "caution": "The crystal's structure or ground state is in some doubt; see the notes after the results.", "structure": {"cell": {"a": 4.032, "c": 9.87}, "sites": [["Y", "2g", 0, 0.5, 0.2478], ["Fe", "1a", 0, 0, 0], ["Ir", "1c", 0.5, 0.5, 0.5], ["Ir", "1d", 0, 0, 0.5], ["Ir", "2g", 0, 0.5, 0.8674], ["P", "1b", 0.5, 0.5, 0], ["P", "2g", 0, 0.5, 0.638]], "relaxed_in": "r²SCAN", "starting_structure": "a calculated one from the Alexandria database"}, "values": {"anisotropy_constant_MJ_per_m3": 0.67, "anisotropy_energy_meV_per_magnetic_atom": 0.67, "easy_axis": "c", "direction_is_clear_of_the_k_point_error": true, "orbital_moments_μB": {"spins along c": {"Y": -0.008, "Fe": 0.096, "Ir3": -0.008, "P1": 0.0, "P2": 0.002}, "spins along a": {"Y": -0.002, "Fe": 0.106, "Ir3": -0.006, "P1": 0.003, "P2": -0.002}}}, "ground_state": {"method": "r²SCAN", "program": "dft", "energy_above_hull_meV_per_atom": 35, "magnetic_order": "antiferromagnetic", "kind_of_order_is_decided_in_this_method": false}, "notes_on_the_results": {"notes": ["In the calculated order, spins are parallel out to 9.02 Å, and opposed in all of the Fe–Fe pairs at 9.87 Å and in all at 10.66 Å. The real crystal's pattern can be another.", "Spin–orbit coupling is added to the collinear state by second variation. In r²SCAN the spin moments within atomic spheres are Y ±0.05, Fe ±2.73, Ir3 ±0.12 μB.", "The easy axis is c. Spins at right angles to it, along a, cost 0.67 meV per magnetic atom more, so K = 0.67 MJ/m³, to within about 0.07 from the k-points and how they are summed.", "In meV per magnetic atom, the energy along a less that along c is made of +0.68 from spin–orbit coupling in second variation with smearing, +0.04 from removing the smearing and −0.04 from the dipolar fields between the atoms (without a sample's shape). Half the change in each element's spin–orbit energy is Y +0.08, Fe +0.12, Ir +0.03, P +0.01. That splits what two elements cause together equally between them, and would add up to the first part if second order were exact. Here the shares add up to +0.24, which is far from it, so they are at best a rough guide to which element causes the anisotropy.", "Orbital moments are means over a site's atoms, projected on orthogonalised (Löwdin) atomic orbitals, in second variation, and positive where parallel to the atom's spin.", "The dipolar part is summed over the spin density of the run without spin–orbit coupling. It leaves out each atom's field on itself, taking an atom to be all the points that lie nearest to it. With touching spheres as the atoms, it would be −0.05 meV per magnetic atom, in place of −0.04.", "In its projected form, r²SCAN sees the spin density only along the direction that is being tested, so a tilt of the spins away from that direction has no exchange field.", "By the DFT code's own check, second variation's spin–orbit part may be off even in sign, through terms of higher order in the coupling or too coarse a k-mesh.", "The finest k-mesh has 4,374 points. The directions' energies are summed on it by tetrahedra, which have no smearing but converge more slowly with the k-mesh. The density, the spin and orbital moments and the elements' shares have a Gaussian smearing of 0.1 eV. The PAW data and the cutoff, of 627 eV, are the defaults of the DFT code.", "The remaining notes are on the crystal's structure and ground state.", "The magnetic order is undecided, since the lowest states are too close to rank with confidence."]}, "run_times": {"this_property": ["r²SCAN single point (20 atoms, 162 k-points, spin-polarised): 68 s on 8 vCPUs (Intel Xeon).", "NumPy and SciPy, dipolar sum over the spin density: 19 s on 8 vCPUs (Intel Xeon).", "r²SCAN single point with force-theorem magnetic anisotropy, continued from the converged state, 3 runs (20 atoms, 162 k-points, spin-polarised): from 2.5 min to 19 min (4,374-point k-mesh for the non-self-consistent bands) on 8 vCPUs (Intel Xeon), summing to 32 min.", "Together these used 4.4 vCPU-hours."]}}